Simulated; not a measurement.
{"formula": "CsIBr4", "space_group": "C2/c", "property": "band gap", "method": {"name": "HSE06, without phonons or spin–orbit coupling, but for the values that name the coupling", "program": "dft", "known_error": "In our tests on 150 semiconductors to which it gave 1 to 4 eV, HSE06 missed the measured gap by 0.3 eV on average, and was up to about 1 eV too narrow in ionic ones."}, "notes": ["HSE06's band edges were sought on its k-mesh, at points where the ground state's bands lie at or near their edges, and where its own levels pointed to a narrower gap. So a place that symmetry doesn't fix is usually taken from those bands, and is only rough.", "The change that spin–orbit coupling makes to the gap is from HSE06 made self-consistent with it.", "In our tests on 16 gaps under 4 eV, HSE06 with the coupling was 0.2 eV narrower than measured on average, and it can be 1 eV narrower in an ionic crystal.", "Coordinates of k are in the reciprocal axes of the conventional cell."], "structure": {"cell": {"a": 13.093, "b": 6.19, "c": 11.167, "beta": 96.54}, "sites": [["Cs", "4e", 0, 0.2526, 0.25], ["I", "4c", 0.25, 0.25, 0], ["Br", "8f", 0.048, 0.2451, 0.9227], ["Br", "8f", 0.2234, 0.0827, 0.6505]], "relaxed_in": "r²SCAN+rVV10", "starting_structure": "a calculated one from the Alexandria database"}, "values": {"band_gap_eV": 2.88, "gap_type": "indirect", "valence_top_at": "zone-boundary point k = (1, 0, 0)", "conduction_bottom_at": "near k = (0.41, 0.35, 0.14)", "least_direct_gap_eV": 2.91, "least_direct_gap_at": "near k = (0.47, 0.33, 0.09)", "band_gap_with_spin_orbit_eV": 2.76, "gap_type_with_spin_orbit": "direct, or nearly so", "least_direct_gap_with_spin_orbit_eV": 2.76}, "ground_state": {"method": "r²SCAN+rVV10", "program": "dft", "energy_above_hull_meV_per_atom": 0, "band_gap_eV": 2.15, "band_gap_with_spin_orbit_eV": 2.05, "magnetic_order": "none"}, "run_times": {"this_property": ["HSE06 single point with band energies, 2 runs (12 atoms): 8 s (9 k-points, bands at 3 k-points) and 27 s (24 k-points, bands at 5 k-points) on 16 vCPUs (AMD EPYC).", "HSE06+SOC single point with band energies (12 atoms, 9 k-points, bands at 3 k-points): 3.0 min on 16 vCPUs (Intel Xeon).", "Together these used 58 vCPU-minutes."]}}